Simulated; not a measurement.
{"formula": "YTiNbO6", "space_group": "P-31c", "property": "spin–orbit splittings at the band edges", "method": {"name": "r²SCAN with spin–orbit coupling", "program": "dft", "known_error": "In our tests on 11 semiconductors with no atom heavier than tellurium, r²SCAN's split-off energies were typically 5% under the measured ones (in Carrier and Wei, arXiv:cond-mat/0403409), while its gaps are usually too narrow, and its spin splittings have had only one test against measurement (Sakano et al., arXiv:1205.3005)."}, "notes": ["The bands, and so the gap, were made self-consistent with spin–orbit coupling, with no atom moved.", "The crystal has an inversion, which with time reversal keeps every level twofold, so no band's spins are split.", "Coordinates of k are in the reciprocal axes of the conventional cell.", "The remaining notes are on the crystal's structure and ground state.", "In a wide-gap oxide of Ti, V, Nb, Ta, Mo or W, the gap in r²SCAN is typically 0 to 15% below the measured edge of absorption, by our tests."], "caution": "The crystal's structure or ground state is in some doubt; see the notes after the results.", "values": {"r²SCAN_gap_without_the_coupling_eV": 3.77, "r²SCAN_gap_with_the_coupling_eV": 3.77, "valence_top_at": "near k = (0.33, 0, 0)", "conduction_bottom_at": "M", "valence_spin_splitting_meV": 0, "valence_spin_splitting_coefficient_α_eV_Å": 0, "conduction_spin_splitting_meV": 0, "conduction_spin_splitting_coefficient_α_eV_Å": 0}, "structure": {"cell": {"a": 5.166, "c": 9.671}, "sites": [["Y", "2b", 0, 0, 0], ["Ti", "2c", "1/3", "2/3", 0.25], ["Nb", "2d", "2/3", "1/3", 0.25], ["O", "12i", 0.0036, 0.3622, 0.1395]], "relaxed_in": "r²SCAN", "starting_structure": "a calculated one from the Alexandria database"}, "ground_state": {"method": "r²SCAN", "program": "dft", "energy_above_hull_meV_per_atom": 48, "magnetic_order": "none"}, "notes_on_the_results": {"notes": ["Without the coupling, neither edge is a threefold level that lies clear of the other bands, so no split-off energy is given.", "The remaining notes are on the crystal's structure and ground state.", "Another structure of this formula, one from the Materials Project in space group P2_1/c, lies 41 meV per atom below the crystal."]}, "run_times": {"this_property": ["r²SCAN+SOC single point with band energies (18 atoms, 48 k-points, with a search for the band edges over many further k-points): 15 s on 16 vCPUs (AMD EPYC)."]}}